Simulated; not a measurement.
{"formula": "Zn2Cr3O8", "space_group": "P-1", "property": "refractive index and optical absorption", "method": {"name": "r²SCAN+U by independent particles, moved to HSE06's gap, without excitons, local fields, phonons or spin–orbit coupling", "program": "dft", "known_error": "We have no test on magnets, and in our tests on 54 other crystals with direct gaps over 1.2 eV, it missed the refractive index measured below the gap by 3% on average."}, "notes": ["HSE06 can hold up moments and open a false gap in a compound that is really a metal, as many with one d electron or a mixed valence are.", "The onsets share the error of HSE06's gap. In our tests on 44 magnetic insulators of 3d metals, HSE06 missed the measured gap, mostly an edge of absorption, by 0.7 eV on average, and was usually too wide.", "Coordinates of k are in the reciprocal axes of the conventional cell.", "The remaining notes are on the crystal's structure and ground state.", "r²SCAN+U can choose the wrong magnetic order, or give one to a crystal that really has none.", "With a U, an order of the d orbitals can distort a crystal far more than it really does."], "caution": "Some of these results are doubtful; see the notes after them.", "values": {"refractive_index_at_long_wavelengths": 2.53, "electronic_permittivity": 6.38, "refractive_index_at_589_nm": 3.39, "refractive_index_at_589_nm_by_polarisation": {"at 54° from c": 2.52, "at 26° from b": 3.57, "at 17° from a": 3.93}, "birefringence_at_long_wavelengths": 0.533, "birefringence_at_589_nm": 1.409, "abbe_number": null, "onset_of_direct_absorption_at_1_per_μm_eV": 2.06, "onset_above_band_gap_eV": 0.13, "onset_of_direct_absorption_at_10_per_μm_eV": 2.16, "direct_absorption_at_589_nm_per_μm": 7.1, "efficiency_of_an_ideal_solar_cell_0.5_μm_thick_by_direct_absorption_percent": 19.9}, "structure": {"cell": {"a": 4.978, "b": 5.828, "c": 5.841, "alpha": 60.27, "beta": 71.6, "gamma": 89.42}, "sites": [["Zn", "2i", 0.1471, 0.6863, 0.6256], ["Cr", "1a", 0, 0, 0], ["Cr", "2i", 0.4874, 0.2597, 0.0039], ["O", "2i", 0.2451, 0.8626, 0.8047], ["O", "2i", 0.2544, 0.8916, 0.2193], ["O", "2i", 0.2638, 0.335, 0.7864], ["O", "2i", 0.2831, 0.3824, 0.2215]], "relaxed_in": "r²SCAN+U (U = 1 eV on Cr)", "starting_structure": "a calculated one from the Alexandria database"}, "ground_state": {"method": "r²SCAN+U", "program": "dft", "energy_above_hull_meV_per_atom": 81, "magnetic_order": "ferromagnetic"}, "notes_on_the_results": {"notes": ["Every transition is moved up by 1.47 eV, which makes the least direct gap 2.06 eV, as in HSE06. The band gap in HSE06 is 1.93 eV, and without phonons nothing is absorbed between the two.", "The transition across r²SCAN+U's least direct gap, at a point near k = (0.42, −0.04, 0.3), is weak: its Kane energy 2|p|²/m is 0.12 eV, as a mean over polarisations. No transition at that point up to 3.0 eV higher has a mean Kane energy of 1 eV.", "Some polarisation reaches 1 per μm at 2.06 eV, and at 2.15 eV all of them do, a spread of 0.09 eV. The first polarisation lies at 4° from b and the last perpendicular to the ab plane, 89° apart.", "Up to 9 eV, the mean ε₂, smoothed by 0.1 eV, has peaks of 7.8 at 2.6 eV and 6.6 at 7.6 eV.", "Light of 589 nm lies above the direct gap, so the index there is the real part of a complex one, which we haven't tested and which can change fast with the wavelength. The mean index rises by 0.2922 from 656 to 486 nm, for an Abbe number of 8.2, which doesn't count, since the crystal absorbs at or near those wavelengths.", "Sunlight (AM1.5G) offers 16.2 mA/cm² above the band gap of 1.93 eV, of which a film 500 nm thick on a mirror, with no reflection at its front, absorbs 13.3 by direct transitions. With only the radiative loss of a perfect absorber with that gap, a film's efficiency would be 19.9%. That is as uncertain as the absorption near the edge.", "The shift exceeds the gap that it corrects, so the strength of the absorption near the edge is uncertain. Where that absorption is strong, the index is uncertain too, even at long wavelengths. In a magnet one shift for all transitions is crude, and those within an ion's own shell, which colour many such crystals, are missing.", "The remaining notes are on the crystal's structure and ground state.", "The crystal's relaxation began in space group C2/m with 13 atoms in the primitive cell, and didn't keep that symmetry.", "Another structure of this formula, one from the Materials Project in space group P6_3mc, lies 10 meV per atom below the crystal.", "In our tests on oxides of tetravalent or pentavalent Cr, so narrow a gap in r²SCAN with a U was typically a quarter of HSE06's. So it may be several times too narrow, though the only one that we could set against measurement was too wide."]}, "run_times": {"this_property": ["HSE06 single point with band energies (13 atoms, 64 k-points, bands at 8 k-points, spin-polarised): 60 s on 16 vCPUs (AMD EPYC).", "r²SCAN+U single point with independent-particle optics (13 atoms, 384 k-points, 192-point k-mesh for the optics, 109 bands, k·p interpolation between the k-points, spin-polarised): 62 s on 16 vCPUs (AMD EPYC).", "r²SCAN+U single point with independent-particle optics (13 atoms, 384 k-points, 1 k-point for the optics, 32 empty bands, spin-polarised): 68 s on 16 vCPUs (AMD EPYC).", "Together these used 51 vCPU-minutes."]}}